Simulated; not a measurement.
{"title": "First ligand exchange, on hydroxylated rutile SnO₂(110), with 4.7 terminal OH and 4.7 bridging OH per nm²: TiCl₄ binds at O–H and loses Cl as HCl", "sort": "first ligand exchange", "process": "Steps of this sort occur in a precursor's half-cycle of atomic layer deposition. These molecules and this surface are one of many combinations that were calculated for comparison, and need not be a working process.", "equation": "O–H* + TiCl₄ → O–TiCl₃* + HCl", "notation": "A star marks what is bound to the surface.", "surface": "hydroxylated rutile SnO₂(110), with 4.7 terminal OH and 4.7 bridging OH per nm²", "molecules": ["TiCl₄, titanium tetrachloride", "HCl, hydrogen chloride"], "series": [{"series": "on several surfaces: TiCl₄ binds at X–H and loses Cl as HCl", "what_changes": "the surface", "here": "hydroxylated rutile SnO₂(110), with 4.7 terminal OH and 4.7 bridging OH per nm²"}, {"series": "on hydroxylated rutile SnO₂(110), with 4.7 terminal OH and 4.7 bridging OH per nm²: MCl₄ binds at O–H and loses Cl as HCl", "what_changes": "the central atom M", "here": "Ti"}, {"series": "on hydroxylated rutile SnO₂(110), with 4.7 terminal OH and 4.7 bridging OH per nm²: TiL₄ binds at O–H and loses L as HL", "what_changes": "the ligand L", "here": "Cl"}], "method": {"slab": "The slab was cut from the bulk crystal, with 4 trilayers, of which the lowest 2 are held. Water was split on it, at places that were sought with the learned potential PET-MAD and ranked in r²SCAN+rVV10. Its back has the same ending, which is held too. The cell has r²SCAN+rVV10's own lattice constants. Binding on this face changes with the number of layers. On the bare slab, split water is bound about 0.1 eV (6%) more weakly than with five or six. For this record DFT relaxed all but the 90 held atoms of the slab's 180 (Sn₄₈H₂₄O₁₀₈), in a periodic cell of 11.71 by 11.71 Å at 70° (1.29 nm²) that is 32.5 Å high.", "dft": "Plane-wave PAW DFT in our DFT code, with a cutoff of 540 eV (around which the plane waves fade out), the Γ point alone, Gaussian smearing of 0.01 eV and a dipole correction. Each gas is one molecule in a box, at the same cutoff. Structures were converged on r²SCAN+rVV10's own forces, to 0.03 eV/Å unless a doubt says otherwise, by our optimiser, in which a learned potential only chooses the next point. Each energy is then a single point with a search for lower electronic states, magnetic ones included. The values in HSE06-D3(BJ), rev-vdW-DF2 and RPBE are such single points on r²SCAN+rVV10's structures, and not those methods' own minima or saddles. RPBE has no dispersion term, so can put a state that dispersion binds, as it does a large adsorbed molecule, far too high.", "search": "Paths were searched with the potential PET-MAD (PET-MAD-S 1.6, learned from r²SCAN without spin), with D3(BJ) added. From 28 choices of reacting atoms it relaxed 220 poses with the bonds half made, tried to climb from 35 of them to saddles, and drove the bonds from 20 other starts, and found 17 paths, repeats included. The choices were of these sorts: at an OH bonded to one Sn, with that group's own hydrogen; at an OH bonded to two Sn, with that group's own hydrogen; at an OH bonded to two Sn, with the proton of a neighbour, an OH bonded to one Sn; at an OH bonded to one Sn, with the proton of a neighbour, an OH bonded to one Sn; at an OH bonded to one Sn, with the proton of a neighbour, an OH bonded to two Sn; at an OH bonded to two Sn, with the proton of a neighbour, an OH bonded to two Sn; at an OH bonded to two Sn, with that group's own hydrogen, from a start that also touches an OH bonded to one Sn; at an OH bonded to one Sn, with that group's own hydrogen, from a start that also touches an OH bonded to two Sn; and 3 more. A second learned potential made 170 further searches for saddles and relaxed 200 poses of the adsorbed gas. The path that is given began as the second potential's proposal. 7 of the lowest paths were then tried in DFT. The record gives one that runs downhill from the gas if there is one, and otherwise the lowest, preferring those without side reactions. Each saddle has a negative curvature in DFT, and was followed down on both sides. A lower path, or another reaction altogether, may exist. Any barrier between the gas and the path's start wasn't searched for in DFT.", "zero_point_terms": "They are harmonic, from the vibrations of 11 atoms at and around the reacting bonds, with all the others held. Each is for r²SCAN+rVV10's own states, and needn't suit a method whose value is between others.", "warnings": "The optimiser's points go through the program's interface for dynamics, which can warn of a trajectory's energy whenever the search jumps to an unrelated structure. A real change of electronic state at a given structure shows against its single point, and is then listed as a doubt."}, "known_errors": ["This sort of step missed our check against measurements. Against 4 measured apparent activation energies, of silanes with silica's OH and of water with Al–CH₃, with zero-point terms added, r²SCAN+rVV10 was off by 0.27 eV on average (31% of their mean size), and too low in 2. On the same structures the error was 0.26 eV (30%) in HSE06-D3(BJ), 0.28 eV (33%) in rev-vdW-DF2, 0.48 eV (56%) in RPBE. Of 5 differences over 0.3 eV between those cases, r²SCAN+rVV10 had the right sign in 3, and was off by 0.45 eV (55%) on average. One reference was measured in supercritical CO₂, and one is our slope through two measured rates. No barrier of a metal precursor, or on a nitride, was checked. As a rough test of energies, one molecule's ligand exchanges in r²SCAN+rVV10 released this share of a whole cycle's measured heat, which includes the film's condensation: 72% for Al₂O₃.", "In 97 random steps of this kind, searched with one potential, a second search with twice the tries found a path more than 0.1 eV lower, or one with no barrier, in 16, where barriers averaged 0.9 eV. Three slower ones hadn't ended, and neither search can find a mechanism that wasn't among its routes.", "On our structures, mostly of non-metals, VASP's single points repeated 133 of r²SCAN+rVV10's barriers to 0.008 eV on average (1% of their mean size), and 159 reaction energies to 0.012 eV (1%). A finer k-mesh moved such values by under 0.01 eV on average (under 1%), and by 0.17 eV at most.", "Energies are electronic ones, extrapolated to no smearing, with no zero-point, thermal or entropy terms and no spin–orbit coupling. They hold for this slab and coverage, and the slab's size wasn't varied for this case."], "doubts": ["Some of these results are doubtful; see the notes after them."], "reacting_bonds": {"site_and_mechanism": "at an OH bonded to one Sn, with the proton of a neighbour, an OH bonded to one Sn", "bonds_to_form": ["H179–Cl183", "Ti181–O174"], "bonds_to_break": ["O172–H179"], "pairs_that_the_search_drew_together": ["H175–O172"], "bonds_free_to_break_or_stay": ["Ti181–Cl183", "O174–H175"]}, "outcome": "Two saddles were found on the path.", "values": [{"quantity": "barrier", "definition": "The energy of saddle 2 less that of intermediate 2. It's the path's largest rise from a minimum to a later saddle.", "eV": {"r²SCAN+rVV10": 0.92, "HSE06-D3(BJ)": 1.01, "rev-vdW-DF2": 0.75, "RPBE": 0.6}, "agreement": "The slab's 3 methods with dispersion span 0.26 eV, or 28% of r²SCAN+rVV10's value.", "zero_point_term_to_add_eV": {"r²SCAN+rVV10": -0.11}}, {"quantity": "saddle's energy from the gas", "definition": "The energy of saddle 2 less that of the reactants apart. It's negative where the saddle lies below the gas's level.", "eV": {"r²SCAN+rVV10": -0.38, "HSE06-D3(BJ)": -0.59, "rev-vdW-DF2": -0.16, "RPBE": 0.8}, "agreement": "The slab's 3 methods with dispersion agree on the sign, and span 0.43 eV, or 113% of r²SCAN+rVV10's value. RPBE, without dispersion, has the opposite sign to r²SCAN+rVV10.", "zero_point_term_to_add_eV": {"r²SCAN+rVV10": -0.09}}, {"quantity": "reverse barrier, out of an earlier well", "definition": "The energy of saddle 1 less that of intermediate 2. It's the largest such rise on the way back from the path's end. Intermediate 2 comes before the step's own change is complete, and from the path's end back to it the largest rise is only 0.15 eV in r²SCAN+rVV10.", "eV": {"r²SCAN+rVV10": 0.57, "HSE06-D3(BJ)": 0.66, "rev-vdW-DF2": 0.5, "RPBE": 0.53}, "agreement": "The slab's 3 methods with dispersion span 0.16 eV, or 28% of r²SCAN+rVV10's value.", "zero_point_term_to_add_eV": {"r²SCAN+rVV10": -0.11}}, {"quantity": "largest rise", "definition": "Each method's own largest rise from one state to a later one, between the reactants and the products, among the states that it calculated. In r²SCAN+rVV10 it's from intermediate 2 to saddle 2.", "eV": {"r²SCAN+rVV10": 0.92, "HSE06-D3(BJ)": 1.01, "rev-vdW-DF2": 0.75, "RPBE": 0.8}, "agreement": "The slab's 3 methods with dispersion span 0.26 eV, or 28% of r²SCAN+rVV10's value.", "zero_point_term_to_add_eV": {"r²SCAN+rVV10": -0.11}}, {"quantity": "adsorption energy", "definition": "The energy of the adsorbed complex less that of the reactants apart. It's negative where the gas binds, before it reacts. Only places near the reacting sites were searched.", "eV": {"r²SCAN+rVV10": -1.03, "HSE06-D3(BJ)": -1.23, "rev-vdW-DF2": -0.62, "RPBE": 0.53}, "agreement": "The slab's 3 methods with dispersion agree on the sign, and span 0.61 eV, or 59% of r²SCAN+rVV10's value. RPBE, without dispersion, has the opposite sign to r²SCAN+rVV10.", "zero_point_term_to_add_eV": {"r²SCAN+rVV10": 0.02}}, {"quantity": "reaction energy", "definition": "The energy of the products apart less that of the reactants apart. It's negative where the step releases energy. The surface after was relaxed from this path's end, and may not be in its lowest form.", "eV": {"r²SCAN+rVV10": -0.51, "HSE06-D3(BJ)": -0.78, "rev-vdW-DF2": -0.24, "RPBE": 0.38}, "agreement": "The slab's 3 methods with dispersion agree on the sign, and span 0.54 eV, or 106% of r²SCAN+rVV10's value. RPBE, without dispersion, has the opposite sign to r²SCAN+rVV10.", "zero_point_term_to_add_eV": {"r²SCAN+rVV10": -0.13}}, {"quantity": "reaction energy before anything leaves", "definition": "The energy of the path's end less that of the reactants apart.", "eV": {"r²SCAN+rVV10": -0.52, "HSE06-D3(BJ)": -0.75, "rev-vdW-DF2": -0.33, "RPBE": 0.69}, "agreement": "The slab's 3 methods with dispersion agree on the sign, and span 0.42 eV, or 81% of r²SCAN+rVV10's value. RPBE, without dispersion, has the opposite sign to r²SCAN+rVV10.", "zero_point_term_to_add_eV": {"r²SCAN+rVV10": -0.06}}, {"quantity": "desorption energy of what leaves", "definition": "The energy of the products apart less that of the path's end. It includes the surface's relaxation afterwards, and no barrier to it was searched for.", "eV": {"r²SCAN+rVV10": 0.01, "HSE06-D3(BJ)": -0.03, "rev-vdW-DF2": 0.09, "RPBE": -0.31}, "agreement": "The slab's 3 methods with dispersion lie on both sides of zero, and span 0.12 eV.", "zero_point_term_to_add_eV": {"r²SCAN+rVV10": -0.07}}], "rate_constants": {"about": "log₁₀ of rates in s⁻¹ over one saddle at one site, by harmonic transition-state theory. Each takes its method's energies, and r²SCAN+rVV10's quantum vibrations of the atoms that the zero-point terms cover, with those under 50 cm⁻¹ raised to that. The spread is that of the methods with dispersion. It isn't the whole error, since tunnelling, other paths, anharmonic motion and the other atoms' entropy are left out. None is given where a barrier is too low for the theory, or from a molecule that the method binds by under 3kT. They haven't been checked against measurements, and aren't rates of growth or etching.", "tables": [{"of": "From the gas over saddle 2. It's for a free site and an ideal gas at 1 Torr, and holds while adsorbed molecules mostly desorb again. None is given where they would mostly fill the site.", "rates": [{"celsius": 100, "log10_per_second": {"r²SCAN+rVV10": null, "HSE06-D3(BJ)": null, "rev-vdW-DF2": 4.5, "RPBE": -8.4}}, {"celsius": 200, "log10_per_second": {"r²SCAN+rVV10": null, "HSE06-D3(BJ)": null, "rev-vdW-DF2": 4.1, "RPBE": -6.1}}, {"celsius": 300, "log10_per_second": {"r²SCAN+rVV10": null, "HSE06-D3(BJ)": null, "rev-vdW-DF2": 3.8, "RPBE": -4.6}}, {"celsius": 400, "log10_per_second": {"r²SCAN+rVV10": null, "HSE06-D3(BJ)": null, "rev-vdW-DF2": 3.6, "RPBE": -3.5}}]}, {"of": "From intermediate 2 over saddle 2.", "rates": [{"celsius": 100, "log10_per_second": {"r²SCAN+rVV10": 2.8, "HSE06-D3(BJ)": 1.7, "rev-vdW-DF2": 5.2, "RPBE": null}, "spread_in_decades": 3.5}, {"celsius": 200, "log10_per_second": {"r²SCAN+rVV10": 5.3, "HSE06-D3(BJ)": 4.4, "rev-vdW-DF2": 7.2, "RPBE": null}, "spread_in_decades": 2.8}, {"celsius": 300, "log10_per_second": {"r²SCAN+rVV10": 6.9, "HSE06-D3(BJ)": 6.2, "rev-vdW-DF2": 8.5, "RPBE": null}, "spread_in_decades": 2.3}, {"celsius": 400, "log10_per_second": {"r²SCAN+rVV10": 8.1, "HSE06-D3(BJ)": 7.5, "rev-vdW-DF2": 9.4, "RPBE": null}, "spread_in_decades": 1.9}]}, {"of": "Backwards from intermediate 2 over saddle 1.", "rates": [{"celsius": 100, "log10_per_second": {"r²SCAN+rVV10": 6.3, "HSE06-D3(BJ)": 5.1, "rev-vdW-DF2": 7.3, "RPBE": null}, "spread_in_decades": 2.2}, {"celsius": 200, "log10_per_second": {"r²SCAN+rVV10": 7.7, "HSE06-D3(BJ)": 6.7, "rev-vdW-DF2": 8.5, "RPBE": null}, "spread_in_decades": 1.8}, {"celsius": 300, "log10_per_second": {"r²SCAN+rVV10": 8.6, "HSE06-D3(BJ)": 7.8, "rev-vdW-DF2": 9.3, "RPBE": null}, "spread_in_decades": 1.5}, {"celsius": 400, "log10_per_second": {"r²SCAN+rVV10": 9.3, "HSE06-D3(BJ)": 8.6, "rev-vdW-DF2": 9.8, "RPBE": null}, "spread_in_decades": 1.2}]}]}, "notes": ["Where two minima follow each other on the path, the saddle between them wasn't located. They can differ in conformation or in bonding.", "A separate search over sites and conformers found no product of this equation alone that lies more than 0.05 eV below this path's."], "states": {"about": "All of these are r²SCAN+rVV10's, unless a key names another method. An atom's number is its place in the cell, and a bonded neighbour is any atom within about 1.3 times the sum of the covalent radii, which at a saddle can be a mere contact. Energies count from the surface before the step, with any arriving gas far away. An imaginary wavenumber is from DFT's curvature along a direction that the optimiser's model gave, so its size is a lower limit. Stiff vibrations are the harmonic ones above 1300 cm⁻¹, of the atoms around the reacting bonds alone. A slab's gap and edges are those of the whole thin slab at its k-points, surface states and underside included, so they aren't the material's own. Where a molecule has no bound empty level, its LUMO is a state of its box. The dipole is the whole cell's, and is positive where its positive end is on top.", "in_order": [{"state": "the surface before the step", "is": "a minimum", "lengths_Å": {"O172–H179": 0.97, "H175–O172": 2.43, "O174–H175": 0.97}, "stiff_vibrations_per_cm": [3733, 3737], "bonded_neighbours_Å": {"O172": "H179 0.97, Sn142 2.02", "O174": "H175 0.97, Sn144 2.02", "H175": "O174 0.97", "H179": "O172 0.97"}, "bader_charges_e": {"O172": -1.24, "O174": -1.24, "H175": 0.59, "H179": 0.59}, "gap_eV": {"r²SCAN+rVV10": 2.29, "HSE06-D3(BJ)": 3.39}, "band_edges_from_the_vacuum_eV": {"r²SCAN+rVV10": {"highest_filled": -7.49, "lowest_empty": -5.2}, "HSE06-D3(BJ)": {"highest_filled": -8.39, "lowest_empty": -5.0}}, "dipole_e_Å": -0.01}, {"state": "the arriving gas", "is": "a molecule of TiCl₄", "lengths_Å": {"Ti181–Cl183": 2.17}, "bonded_neighbours_Å": {"Ti181": "Cl185 2.17, Cl182 2.17, Cl183 2.17, Cl184 2.17", "Cl183": "Ti181 2.17"}, "bader_charges_e": {"Ti181": 2.03, "Cl183": -0.51}, "homo_lumo_gap_eV": {"r²SCAN+rVV10": 4.07, "HSE06-D3(BJ)": 5.11}}, {"state": "the adsorbed complex", "is": "a minimum off the path, the lowest that was found with the gas whole, which may lie at another site", "energy_eV": -1.03, "lengths_Å": {"Ti181–Cl183": 2.49, "Ti181–O172": 2.11, "Ti181–O174": 2.13}, "stiff_vibrations_per_cm": [3662, 3753], "bonded_neighbours_Å": {"O172": "H179 0.97, Sn142 2.06, Ti181 2.11", "O174": "H175 0.97, Sn144 2.05, Ti181 2.13", "Ti181": "O172 2.11, O174 2.13, Cl185 2.22, Cl182 2.23, Cl184 2.26, Cl183 2.49", "Cl183": "Ti181 2.49"}, "bader_charges_e": {"O172": -1.26, "O174": -1.25, "Ti181": 2.18, "Cl183": -0.66, "sum over the atoms from the gas": -0.09}, "gap_eV": {"r²SCAN+rVV10": 1.48, "HSE06-D3(BJ)": 2.24}, "dipole_e_Å": -0.79, "other_bonds_since_the_reactants": "O172–Ti181 formed"}, {"state": "the path's start", "is": "a minimum", "energy_eV": -0.81, "lengths_Å": {"H179–Cl183": 4.15, "Ti181–O174": 1.95, "O172–H179": 0.97, "H175–O172": 1.69, "Ti181–Cl183": 2.19, "O174–H175": 1.01}}, {"state": "saddle 1", "is": "a saddle", "energy_eV": -0.73, "lengths_Å": {"H179–Cl183": 3.51, "Ti181–O174": 1.85, "O172–H179": 0.96, "H175–O172": 1.28, "Ti181–Cl183": 2.2, "O174–H175": 1.17}, "angles_deg": {"O172–H179–Cl183": 101, "Ti181–Cl183–H179": 80, "Cl183–Ti181–O174": 112, "H175–O174–Ti181": 107}, "imaginary_wavenumber_per_cm": 490, "stiff_vibrations_per_cm": [1589, 3791], "bonded_neighbours_Å": {"O172": "H179 0.96, Sn142 2.05", "O174": "H175 1.17, Ti181 1.85, Sn144 2.10", "H175": "O174 1.17", "H179": "O172 0.96", "Ti181": "O174 1.85, Cl183 2.20, Cl184 2.25, Cl182 2.29, Cl185 2.44", "Cl183": "Ti181 2.20"}, "bader_charges_e": {"O172": -1.23, "O174": -1.22, "H175": 0.64, "H179": 0.61, "Ti181": 2.13, "Cl183": -0.53}, "gap_eV": {"r²SCAN+rVV10": 1.54, "HSE06-D3(BJ)": 2.35}, "dipole_e_Å": -0.71}, {"state": "intermediate 1", "is": "a minimum", "energy_eV": -1.3, "lengths_Å": {"H179–Cl183": 3.49, "Ti181–O174": 1.71, "O172–H179": 1.0, "H175–O172": 1.0, "Ti181–Cl183": 2.35, "O174–H175": 3.11}}, {"state": "intermediate 2", "is": "a minimum", "energy_eV": -1.3, "lengths_Å": {"H179–Cl183": 1.99, "Ti181–O174": 1.71, "O172–H179": 1.0, "H175–O172": 1.0, "Ti181–Cl183": 2.34, "O174–H175": 4.48}, "stiff_vibrations_per_cm": [1606, 3014, 3170], "bonded_neighbours_Å": {"O172": "H175 1.00, H179 1.00, Sn142 2.11", "O174": "Ti181 1.71, Sn144 2.00", "H175": "O172 1.00", "H179": "O172 1.00", "Ti181": "O174 1.71, Cl182 2.26, Cl183 2.34, Cl184 2.36, Cl185 2.39", "Cl183": "Ti181 2.34"}, "bader_charges_e": {"O172": -1.27, "O174": -1.11, "H175": 0.66, "H179": 0.64, "Ti181": 2.14, "Cl183": -0.63}, "gap_eV": {"r²SCAN+rVV10": 1.07, "HSE06-D3(BJ)": 1.87}, "dipole_e_Å": -0.87}, {"state": "saddle 2", "is": "a saddle", "energy_eV": -0.38, "lengths_Å": {"H179–Cl183": 1.29, "Ti181–O174": 1.71, "O172–H179": 3.33, "H175–O172": 0.97, "Ti181–Cl183": 2.96, "O174–H175": 4.02}, "angles_deg": {"O172–H179–Cl183": 97, "Ti181–Cl183–H179": 87, "Cl183–Ti181–O174": 83, "H175–O174–Ti181": 92}, "imaginary_wavenumber_per_cm": 327, "stiff_vibrations_per_cm": [2893, 3712], "bonded_neighbours_Å": {"O172": "H175 0.97, Sn142 2.00", "O174": "Ti181 1.71, Sn144 2.05", "H175": "O172 0.97", "H179": "Cl183 1.29", "Ti181": "O174 1.71, Cl185 2.22, Cl182 2.23, Cl184 2.26, Cl183 2.96", "Cl183": "H179 1.29, Ti181 2.96"}, "bader_charges_e": {"O172": -1.22, "O174": -1.11, "H175": 0.6, "H179": 0.33, "Ti181": 2.11, "Cl183": -0.31}, "gap_eV": {"r²SCAN+rVV10": 2.09, "HSE06-D3(BJ)": 2.92}, "dipole_e_Å": -0.49}, {"state": "the path's end", "is": "a minimum", "energy_eV": -0.52, "lengths_Å": {"H179–Cl183": 1.32, "Ti181–O174": 1.71, "O172–H179": 4.36, "H175–O172": 0.97, "Ti181–Cl183": 2.77, "O174–H175": 4.02}, "stiff_vibrations_per_cm": [2381, 3719], "bonded_neighbours_Å": {"O172": "H175 0.97, Sn142 2.00", "O174": "Ti181 1.71, Sn144 2.03", "H175": "O172 0.97", "H179": "Cl183 1.32", "Ti181": "O174 1.71, Cl185 2.23, Cl182 2.25, Cl184 2.28, Cl183 2.77", "Cl183": "H179 1.32, Ti181 2.77"}, "bader_charges_e": {"O172": -1.22, "O174": -1.11, "H175": 0.6, "H179": 0.4, "Ti181": 2.12, "Cl183": -0.39}, "gap_eV": {"r²SCAN+rVV10": 2.03, "HSE06-D3(BJ)": 2.86}, "dipole_e_Å": -0.56}, {"state": "the surface after the step", "is": "a minimum", "lengths_Å": {"Ti181–O174": 1.73, "H175–O172": 0.97, "O174–H175": 3.68}, "stiff_vibrations_per_cm": [3741], "bonded_neighbours_Å": {"O172": "H175 0.97, Sn142 2.05, Ti181 2.21", "O174": "Ti181 1.73, Sn144 2.01", "H175": "O172 0.97", "Ti181": "O174 1.73, O172 2.21, Cl182 2.24, Cl185 2.24, Cl184 2.33"}, "bader_charges_e": {"O172": -1.26, "O174": -1.12, "H175": 0.6, "Ti181": 2.16}, "gap_eV": {"r²SCAN+rVV10": 1.56, "HSE06-D3(BJ)": 2.35}, "band_edges_from_the_vacuum_eV": {"r²SCAN+rVV10": {"highest_filled": -7.69, "lowest_empty": -6.14}, "HSE06-D3(BJ)": {"highest_filled": -8.31, "lowest_empty": -5.96}}, "dipole_e_Å": -0.68, "other_bonds_since_the_reactants": "O172–Ti181 formed"}, {"state": "the leaving gas", "is": "a molecule of HCl", "lengths_Å": {"H179–Cl183": 1.28}, "stiff_vibrations_per_cm": [2970], "bonded_neighbours_Å": {"H179": "Cl183 1.28", "Cl183": "H179 1.28"}, "bader_charges_e": {"H179": 0.29, "Cl183": -0.29}, "homo_lumo_gap_eV": {"r²SCAN+rVV10": 7.77, "HSE06-D3(BJ)": 8.29}}]}, "structures": {"about": "Positions in Å of the reacting groups and the atoms that hold them, with the vacuum along +z. The slab is periodic in its plane, so two bonded atoms may be printed a cell apart. The minima and saddles are r²SCAN+rVV10's.", "the path's start": "Sn142 3.28 6.46 18.49; Sn144 5.91 8.27 18.52; O172 3.16 6.96 20.44; O174 5.51 8.24 20.60; H175 4.61 7.80 20.65; H179 2.83 6.26 21.03; Ti181 5.91 8.80 22.43; Cl182 8.05 8.07 22.08; Cl183 5.46 7.39 24.03; Cl184 6.58 10.83 23.05; Cl185 3.67 9.60 22.38", "saddle 1": "Sn142 3.30 6.44 18.46; Sn144 5.91 8.27 18.52; O172 3.39 6.84 20.47; O174 5.44 8.16 20.57; H175 4.46 7.51 20.60; H179 3.31 6.10 21.09; Ti181 5.75 8.75 22.30; Cl182 7.96 8.16 22.20; Cl183 5.21 7.24 23.80; Cl184 6.26 10.90 22.73; Cl185 3.43 9.52 22.27", "saddle 2": "Sn142 3.28 6.47 18.53; Sn144 5.91 8.29 18.53; O172 2.93 6.91 20.45; O174 5.73 8.43 20.57; H175 2.37 6.24 20.86; H179 5.98 5.76 21.11; Ti181 5.77 8.70 22.26; Cl182 7.87 8.49 23.00; Cl183 5.87 5.75 22.39; Cl184 5.59 10.96 22.35; Cl185 3.94 8.24 23.43", "the path's end": "Sn142 3.28 6.47 18.53; Sn144 5.91 8.29 18.52; O172 2.93 6.94 20.45; O174 5.75 8.42 20.54; H175 2.38 6.26 20.87; H179 7.05 5.75 21.23; Ti181 5.85 8.57 22.24; Cl182 8.01 8.56 22.87; Cl183 6.19 5.82 22.24; Cl184 5.49 10.81 22.42; Cl185 4.12 7.94 23.49"}, "notes_on_the_results": {"doubts": ["What leaves is still bonded at the path's end (Ti181–Cl183), yet its leaving costs little or nothing. The surface's rearrangement afterwards probably hides that cost, so the desorption energy and the largest rise may be far too low.", "At saddle 2 none of the step's own bonds is clearly forming or breaking: each is either well beyond a bond's length or little changed by the unstable mode, in which H179 moves most. So it's either a very loose saddle or that of another motion on the way, such as a group's turning. Values that rest on it are this path's, and a better path may lie lower.", "The barrier counts from intermediate 2, in which a bond has already changed, and which lies 0.27 eV below the whole adsorbed gas."]}, "run_times": ["search for the step's paths with the learned potential PET-MAD and D3(BJ) (185 atoms): 10,413 s on 16 vCPUs (AMD EPYC).", "first guesses at the step's saddles with the learned potential PET-MAD and D3(BJ) (185 atoms): 876 s on 16 vCPUs (AMD EPYC).", "searches for saddles and their ends with a learned potential, and not DFT, 3 runs (185 atoms): 28 to 200 s each on one shared H100.", "turning groups about their bonds, with no energies: 4 s on 4 vCPUs (AMD EPYC).", "relaxations with a learned potential, and not DFT, 2 runs (183 to 185 atoms): 29 to 41 s each on one shared H100.", "checks of the proposed structures with the learned potential PET-MAD and D3(BJ), 2 runs (185 atoms): 45 to 409 s each on 8 vCPUs (Intel Xeon).", "r²SCAN+rVV10 relaxation in our DFT code, with the learned potential PET-MAD choosing the steps, 11 runs (180 to 185 atoms): 47 to 427 s each on 16 vCPUs (AMD EPYC, Intel Xeon).", "r²SCAN+rVV10 single point in our DFT code, with a search for lower electronic states, 17 runs (180 to 185 atoms): 71 to 586 s each on 16 vCPUs (AMD EPYC, AMD EPYC 9755, Intel Xeon).", "r²SCAN+rVV10 relaxation of a molecule in our DFT code, with the learned potential PET-MAD choosing the steps, 2 runs (2 to 5 atoms): 19 to 21 s each on 8 vCPUs (AMD EPYC).", "r²SCAN+rVV10 single point of a molecule in our DFT code, with a search for lower electronic states, 2 runs (2 to 5 atoms): 12 to 27 s each on 8 vCPUs (AMD EPYC).", "r²SCAN+rVV10 search for saddles and their ends in our DFT code, with the learned potential PET-MAD choosing the steps, 3 runs (185 atoms): 1,310 to 1,857 s each on 16 vCPUs (AMD EPYC, Intel Xeon).", "search for the lowest product with the learned potential PET-MAD and D3(BJ) (185 atoms): 872 s on 16 vCPUs (AMD EPYC).", "rev-vdW-DF2 single point of a molecule in our DFT code, with a search for lower electronic states, 2 runs (2 to 5 atoms): 17 s each on 8 vCPUs (AMD EPYC, AMD EPYC 9755).", "RPBE single point of a molecule in our DFT code, with a search for lower electronic states, 2 runs (2 to 5 atoms): 7 to 12 s each on 8 vCPUs (AMD EPYC, AMD EPYC 9755).", "HSE06-D3(BJ) single point of a molecule in our DFT code, with a search for lower electronic states, 2 runs (2 to 5 atoms): 10 to 30 s each on 8 vCPUs (AMD EPYC, AMD EPYC 9755).", "rev-vdW-DF2 single point in our DFT code, with a search for lower electronic states (180 atoms): 87 s on 16 vCPUs (AMD EPYC).", "RPBE single point in our DFT code, with a search for lower electronic states (180 atoms): 76 s on 16 vCPUs (AMD EPYC).", "HSE06-D3(BJ) single point in our DFT code, with a search for lower electronic states (180 atoms): 20 s on one H200.", "rev-vdW-DF2 single points on 6 structures in our DFT code, with a search for lower electronic states (185 atoms): 477 s on 16 vCPUs (AMD EPYC).", "RPBE single points on 6 structures in our DFT code, with a search for lower electronic states (185 atoms): 482 s on 16 vCPUs (Intel Xeon).", "HSE06-D3(BJ) single points on 6 structures in our DFT code, with a search for lower electronic states (185 atoms): 106 s on one H100.", "r²SCAN+rVV10 force constants by finite differences in our DFT code, 7 runs (180 to 185 atoms): 526 to 1,625 s each on 16 vCPUs (AMD EPYC, Intel Xeon, Intel Xeon 6975P-C).", "r²SCAN+rVV10 force constants by finite differences in our DFT code, 2 runs (2 to 5 atoms): 34 to 121 s each on 8 vCPUs (AMD EPYC)."]}